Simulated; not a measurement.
{"material": "amorphous SiO₂/largely crystalline HfO₂ with an oxide layer of 50% La and 50% Na", "family": "dipole layers between amorphous silica and largely crystalline hafnia", "design": {"dopant": "Na", "codopant": "La", "share": 50}, "added_cations_1e14_per_cm2": {"La": 3.63, "Na": 3.63}, "method": "Learned potentials made this structure. NEP89 quenched the two films, and PET-MAD relaxed them, and then, with every mass set to 25 u, melted the middle of the stack at 5000 K, held it at 3200 K for 4.5 ps, cooled it to 1400 K in 9 ps and then to 100 K, and relaxed it. r²SCAN at 500 eV (PAW, Γ point, dipole correction) then relaxed it for up to 12 steps, towards 0.12 eV/Å. Atoms tagged 0 stayed where the potentials put them, and those tagged 2 moved as one body. The undoped stacks' and crystalline oxides' values were calculated beforehand in the DFT code, with the same PAW files. A threshold shift is the vacuum step of a blank, which is the same stack with a layer of HfO₂, less this stack's.", "check_against_measurements": "This method missed its check: for six elements, differences between mean shifts were 0.32 V off, where 0.25 was allowed and predicting no change gives 0.44. That supports a large change's direction, and not its size. The other quantities are unchecked. No measured shift was compared for Na.", "limits": "There is no silicon channel, gate metal or fixed charge, and the layer was put at the interface by hand. The potentials have no explicit long-range electrostatics. PET-MAD's energies favour large dipoles more than r²SCAN's do, so it probably exaggerates differences between layers. The slab's free faces can set its gap. The melt's height is fixed by an assumed volume for each oxide, which the added thickness mostly repeats.", "note": "This is one small glass. Its step scatters from glass to glass by 0.6 to 1.2 V, depending on the layer, so only the mean of many is a prediction. A state's shares are as the DFT code divides it among the atoms, and another division would give other shares.", "zero_of_the_shifts": "The blank only adds HfO₂ to HfO₂, which should shift nothing, yet its vacuum step lies 0.26 ± 0.05 V from that of the stack with no layer, for an unknown cause. So the zero of these shifts is unsure by about that much, and those from the blank were mostly more negative than the measured ones.", "threshold_shift_of_all_cells_V": {"mean": -1.167, "standard_error": 0.083, "cells": 125, "mean_from_the_stack_with_no_layer": -0.897}, "r2SCAN": {"vacuum_step_hafnia_less_silica_eV": -1.221, "slab_gap_eV": 4.148, "highest_filled_state_shares": {"O": 0.94, "Si": 0.02, "Hf": 0.01, "La": 0.03, "Na": 0.01}, "lowest_empty_state_shares": {"O": 0.39, "Si": 0.0, "Hf": 0.61, "La": 0.0, "Na": 0.0}, "threshold_shift_V": -0.117, "largest_force_left_eV_per_angstrom": 0.114, "dopants": {"La": {"effective_coordination_number": 5.22, "oxygen_bond_angstrom": 2.427, "share_of_its_oxygens_on_Si": 0.61, "share_of_its_oxygens_on_Hf": 0.44}, "Na": {"effective_coordination_number": 4.26, "oxygen_bond_angstrom": 2.374, "share_of_its_oxygens_on_Si": 0.67, "share_of_its_oxygens_on_Hf": 0.47}}, "Si_O_Si_bridges": 41, "oxygens_on_one_Si": 14, "O_O_bonds": 0}, "structure_from_the_learned_potentials": {"cell_angstrom": [10.5, 10.5, 29.0], "elements": "O Si O O O O Si O O O Si O O O Si O O Si O Si O Si O O O Si O Si Si O Si Si O O O O Si O O O O O Si O O O O O Si Si Si Si O O O O O O O O Si O O Si Si Si O O Si O Si O Hf O O O Hf Hf Hf O O O Hf Hf O O O Hf Hf O O Hf O O O O Hf O O Hf Hf Hf O O O O O O Hf O Hf O O O O O Hf O Hf Hf O Hf O Hf O O O O O O Hf O Hf O O O O O Hf Hf O O O O La Na La O O O O O Na Na Na La O O La O", "tags": "1010111101100101101110101000101111011100001000010010101001000001011011002222222111221221121211111221122211222111212121212121212122112212121112111111111111111111", "positions_angstrom": [[6.553, 2.567, 16.54], [9.276, 6.598, 8.967], [1.513, 10.081, 10.521], [2.996, 5.014, 5.25], [8.031, 2.194, 11.45], [9.622, 10.455, 11.11], [0.295, 5.601, 12.478], [8.422, 8.316, 12.237], [1.563, 6.036, 6.981], [8.599, 6.367, 10.428], [0.597, 0.454, 11.614], [9.256, 2.443, 7.535], [2.486, 1.594, 8.975], [4.021, 9.702, 15.86], [8.118, 1.306, 7.424], [7.084, 10.248, 10.949], [3.454, 5.982, 11.692], [5.619, 5.34, 8.521], [4.331, 3.548, 12.178], [2.81, 0.379, 9.985], [0.925, 4.802, 13.747], [3.418, 9.474, 7.504], [5.865, 4.794, 15.219], [8.483, 7.932, 8.449], [8.114, 0.332, 13.254], [4.455, 5.193, 5.953], [5.246, 6.572, 5.591], [1.819, 4.564, 6.318], [4.001, 8.098, 15.982], [4.248, 5.209, 7.611], [4.574, 1.894, 12.029], [1.133, 3.454, 10.361], [8.693, 8.197, 15.202], [9.178, 5.794, 12.871], [0.328, 7.123, 8.914], [7.006, 2.711, 13.95], [8.355, 9.865, 11.883], [2.706, 3.855, 10.226], [0.644, 3.569, 8.822], [4.739, 2.2, 7.667], [10.146, 8.079, 6.54], [4.772, 8.794, 6.928], [8.109, 6.697, 11.987], [6.522, 4.073, 8.002], [7.016, 1.912, 6.39], [3.622, 9.763, 9.107], [6.17, 6.789, 8.049], [0.833, 0.03, 13.118], [5.922, 2.996, 6.911], [5.887, 7.631, 6.676], [7.051, 1.308, 10.432], [8.675, 8.676, 7.023], [4.782, 1.151, 13.407], [8.685, 10.321, 7.072], [0.424, 4.689, 11.145], [0.257, 4.085, 6.214], [2.465, 3.141, 6.839], [6.62, 6.424, 12.469], [2.119, 8.528, 7.357], [7.323, 1.287, 8.838], [10.026, 3.853, 7.668], [3.101, 0.407, 6.771], [5.366, 3.873, 5.651], [6.917, 3.599, 15.346], [0.922, 7.451, 7.42], [8.206, 2.044, 13.071], [5.605, 1.888, 10.753], [9.201, 5.213, 8.068], [3.896, 4.632, 10.978], [5.18, 5.027, 10.029], [3.167, 1.871, 7.519], [7.318, 8.254, 6.186], [9.881, 2.528, 22.22], [8.526, 9.532, 23.681], [3.275, 6.028, 23.691], [8.526, 6.028, 23.682], [9.894, 6.027, 22.214], [7.224, 4.276, 23.32], [9.893, 9.529, 22.212], [7.312, 2.831, 19.464], [2.894, 7.288, 15.145], [4.192, 7.928, 17.647], [1.979, 7.778, 23.32], [7.231, 7.779, 23.312], [2.009, 5.721, 19.185], [8.467, 0.792, 21.73], [6.076, 2.53, 23.748], [0.467, 2.353, 18.221], [8.239, 7.62, 19.587], [3.217, 4.27, 21.739], [9.512, 7.744, 18.051], [1.971, 0.78, 23.328], [2.05, 2.757, 19.381], [6.676, 10.137, 16.27], [6.848, 8.321, 18.43], [0.854, 7.096, 12.47], [5.501, 9.695, 17.79], [0.823, 2.528, 23.75], [5.746, 4.276, 21.936], [5.65, 2.448, 18.386], [3.4, 4.342, 19.608], [4.641, 6.028, 22.218], [0.498, 4.276, 21.937], [6.086, 6.033, 23.74], [0.66, 2.717, 16.273], [9.759, 2.449, 20.081], [3.23, 7.78, 21.736], [5.745, 0.782, 21.936], [4.629, 2.53, 22.227], [1.584, 0.65, 18.144], [3.038, 0.719, 19.576], [10.015, 4.235, 18.224], [6.087, 9.527, 23.742], [9.488, 0.822, 17.984], [5.756, 7.78, 21.924], [0.345, 9.576, 16.28], [7.224, 0.781, 23.319], [4.299, 0.958, 17.947], [4.641, 9.53, 22.22], [0.437, 9.47, 18.307], [3.267, 2.531, 23.708], [3.126, 7.758, 19.471], [8.468, 4.269, 21.732], [8.593, 4.342, 19.631], [0.834, 6.032, 23.744], [1.868, 9.432, 19.871], [3.275, 9.531, 23.692], [4.47, 2.438, 20.151], [0.497, 0.783, 21.937], [3.216, 0.792, 21.741], [10.258, 4.007, 15.143], [4.343, 6.136, 20.146], [1.973, 4.275, 23.327], [8.518, 2.53, 23.699], [4.383, 9.498, 19.89], [0.508, 7.779, 21.927], [0.122, 5.836, 16.171], [8.481, 7.78, 21.726], [8.358, 0.911, 19.65], [0.351, 6.164, 18.144], [9.38, 9.542, 19.977], [0.833, 9.526, 23.743], [6.609, 0.497, 18.932], [9.758, 6.096, 20.106], [4.644, 5.956, 13.693], [1.997, 7.704, 10.718], [7.427, 6.774, 16.336], [5.435, 7.571, 15.33], [7.541, 5.808, 18.83], [9.533, 2.537, 13.813], [4.575, 4.062, 18.077], [8.323, 4.362, 15.669], [2.591, 0.356, 14.356], [5.876, 9.636, 14.115], [4.958, 1.286, 15.563], [8.837, 10.493, 15.683], [0.783, 2.049, 11.126], [3.376, 1.018, 11.336], [0.534, 7.78, 14.747], [1.581, 7.815, 18.001]]}, "structure_after_r2SCAN": {"cell_angstrom": [10.5, 10.5, 29.0], "elements": "O Si O O O O Si O O O Si O O O Si O O Si O Si O Si O O O Si O Si Si O Si Si O O O O Si O O O O O Si O O O O O Si Si Si Si O O O O O O O O Si O O Si Si Si O O Si O Si O Hf O O O Hf Hf Hf O O O Hf Hf O O O Hf Hf O O Hf O O O O Hf O O Hf Hf Hf O O O O O O Hf O Hf O O O O O Hf O Hf Hf O Hf O Hf O O O O O O Hf O Hf O O O O O Hf Hf O O O O La Na La O O O O O Na Na Na La O O La O", "tags": "1010111101100101101110101000101111011100001000010010101001000001011011002222222111221221121211111221122211222111212121212121212122112212121112111111111111111111", "positions_angstrom": [[7.18, 2.672, 16.264], [9.276, 6.598, 8.967], [1.765, 10.147, 10.742], [2.996, 5.014, 5.25], [8.416, 2.29, 11.332], [9.838, 10.444, 11.136], [0.311, 5.721, 12.318], [8.427, 8.431, 12.208], [1.563, 6.036, 6.981], [8.62, 6.404, 10.417], [0.758, 0.518, 11.719], [9.256, 2.443, 7.535], [2.486, 1.594, 8.975], [4.524, 9.898, 15.768], [8.118, 1.306, 7.424], [7.223, 10.43, 10.985], [3.542, 6.129, 11.74], [5.619, 5.34, 8.521], [4.362, 3.689, 12.187], [2.96, 0.45, 10.019], [1.116, 4.942, 13.497], [3.418, 9.474, 7.504], [6.429, 5.052, 15.18], [8.483, 7.932, 8.449], [8.337, 0.524, 13.2], [4.455, 5.193, 5.953], [5.246, 6.572, 5.591], [1.819, 4.564, 6.318], [4.563, 8.3, 15.813], [4.248, 5.209, 7.611], [4.802, 2.091, 12.011], [1.149, 3.507, 10.362], [9.371, 8.357, 15.007], [9.246, 5.923, 12.841], [0.328, 7.123, 8.914], [7.41, 3.092, 13.702], [8.498, 9.983, 11.873], [2.694, 4.005, 10.248], [0.644, 3.569, 8.822], [4.739, 2.2, 7.667], [10.146, 8.079, 6.54], [4.772, 8.794, 6.928], [8.181, 6.809, 11.949], [6.522, 4.073, 8.002], [7.016, 1.912, 6.39], [3.622, 9.763, 9.107], [6.17, 6.789, 8.049], [0.939, 0.125, 13.257], [5.922, 2.996, 6.911], [5.887, 7.631, 6.676], [7.259, 1.479, 10.445], [8.675, 8.676, 7.023], [5.075, 1.378, 13.378], [8.685, 10.321, 7.072], [0.309, 4.71, 11.055], [0.257, 4.085, 6.214], [2.465, 3.141, 6.839], [6.689, 6.496, 12.345], [2.119, 8.528, 7.357], [7.323, 1.287, 8.838], [10.026, 3.853, 7.668], [3.101, 0.407, 6.771], [5.366, 3.873, 5.651], [7.463, 3.84, 15.175], [0.922, 7.451, 7.42], [8.564, 2.223, 12.972], [5.929, 2.244, 10.841], [9.201, 5.213, 8.068], [3.897, 4.766, 11.009], [5.17, 5.094, 10.025], [3.167, 1.871, 7.519], [7.318, 8.254, 6.186], [10.67, 2.714, 21.964], [9.315, 9.718, 23.425], [4.064, 6.214, 23.435], [9.315, 6.214, 23.426], [10.683, 6.213, 21.958], [8.013, 4.462, 23.064], [10.683, 9.716, 21.956], [8.099, 3.014, 19.186], [3.409, 7.45, 15.068], [4.932, 8.055, 17.443], [2.768, 7.964, 23.065], [8.02, 7.965, 23.056], [2.772, 5.854, 18.882], [9.256, 0.978, 21.474], [6.865, 2.716, 23.493], [1.237, 2.519, 17.976], [9.014, 7.799, 19.332], [4.007, 4.457, 21.484], [10.276, 7.94, 17.808], [2.76, 0.966, 23.072], [2.816, 2.911, 19.151], [7.316, 10.164, 16.036], [7.571, 8.486, 18.255], [0.869, 7.208, 12.186], [6.212, 9.856, 17.602], [1.612, 2.714, 23.494], [6.536, 4.462, 21.68], [6.407, 2.613, 18.158], [4.169, 4.521, 19.351], [5.43, 6.215, 21.962], [1.287, 4.462, 21.681], [6.875, 6.22, 23.484], [1.429, 2.827, 15.995], [10.547, 2.636, 19.827], [4.019, 7.967, 21.48], [6.534, 0.968, 21.68], [5.418, 2.716, 21.971], [2.348, 0.827, 17.857], [3.777, 0.912, 19.337], [10.759, 4.382, 17.903], [6.876, 9.713, 23.486], [10.235, 1.032, 17.727], [6.545, 7.966, 21.668], [1.047, 9.761, 16.053], [8.013, 0.967, 23.063], [5.044, 1.135, 17.745], [5.43, 9.716, 21.964], [1.182, 9.647, 18.065], [4.056, 2.717, 23.453], [3.88, 7.932, 19.253], [9.257, 4.456, 21.476], [9.377, 4.522, 19.36], [1.623, 6.218, 23.488], [2.626, 9.652, 19.635], [4.064, 9.718, 23.436], [5.252, 2.636, 19.912], [1.286, 0.969, 21.681], [4.005, 0.978, 21.485], [10.796, 4.16, 15.09], [5.105, 6.309, 19.895], [2.762, 4.462, 23.071], [9.307, 2.716, 23.444], [5.142, 9.67, 19.666], [1.297, 7.965, 21.671], [0.853, 5.986, 15.942], [9.27, 7.967, 21.471], [9.125, 1.102, 19.398], [1.106, 6.353, 17.881], [10.153, 9.737, 19.726], [1.622, 9.712, 23.487], [7.383, 0.675, 18.673], [10.551, 6.256, 19.842], [4.937, 6.002, 13.676], [2.241, 7.771, 10.604], [7.931, 7.036, 16.087], [5.923, 7.783, 15.03], [8.333, 5.989, 18.574], [9.879, 2.574, 13.839], [5.31, 4.207, 17.808], [8.881, 4.564, 15.563], [2.531, 0.741, 14.957], [6.164, 9.909, 13.955], [5.365, 1.52, 15.468], [9.492, 10.678, 15.417], [0.939, 2.1, 11.193], [3.74, 1.146, 11.207], [1.099, 7.966, 14.454], [2.329, 8.0, 17.816]]}, "run_times": ["melt and quench of 2 cells with the learned potential PET-MAD, 64 runs (160 atoms): 2,275 to 6,032 s each on 4 vCPUs (AMD EPYC, Intel Xeon).", "r²SCAN relaxation, 125 runs (160 atoms): 146 to 963 s each on 16 vCPUs (AMD EPYC, Intel Xeon).", "HSE06 single point, 4 runs (160 atoms): 442 to 851 s each on 16 vCPUs (AMD EPYC, Intel Xeon)."]}